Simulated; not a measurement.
{"formula": "Rb2Cu2TiS4", "space_group": "P4_2/mcm", "property": "the gap's shift by zero-point motion and by warming, and its slope", "method": {"name": "the gap with temperature, starting from the crystal as relaxed in r²SCAN", "program": "VASP 6.6.1; our DFT code; the learned potential PET-OMAD; the learned potential PET-MAD", "settings": {"functional": "r2SCAN"}, "run_in": "r²SCAN", "by_quantity": ["band gap: r²SCAN's gap plus its shift to 300 K, by r²SCAN's harmonic phonons, and in part a learned potential's expansion of a structure that it relaxed and DFT didn't", "slope of the gap with temperature, zero-point shift of the gap: r²SCAN's harmonic phonons, and in part a learned potential's expansion of a structure that it relaxed and DFT didn't"], "in_general": "Second-order perturbation theory (Allen, Heine and Cardona, non-adiabatic) shifts the ground state's band edges by PBEsol's or r²SCAN's harmonic phonons, corrected for long polar waves. Thermal expansion comes from a learned potential, which relaxes the crystal itself, and its effect from the ground state's method. Anharmonicity, spin–orbit coupling and excitons are omitted. PBE's zero-point shifts mostly lie within 25% of measured ones (Miglio and others, 2020), and slopes are usually too gentle. A run that names no functional takes r²SCAN where the tool allows that for the crystal, and otherwise PBEsol. In our tests on 15 crystals, r²SCAN's zero-point shifts were 40% over measured ones at the median. PBEsol's shifts are ABINIT's or Quantum ESPRESSO 7.5's, with our own pseudopotentials. r²SCAN's are VASP's, from displaced supercells. Our scripts join the sums and work out α, the expansion, supercells' force constants and, outside ABINIT, the longest waves."}, "caution": "Some of these results are doubtful; see the notes after them.", "values": {"zero-point_shift_of_the_gap_with_r²SCAN's_phonons_in_meV": -100, "shift_of_the_gap_at_300_K_from_the_static_crystal's_with_r²SCAN's_phonons_in_meV": -194, "change_of_the_gap_with_temperature_near_300_K_with_r²SCAN's_phonons_in_meV/K": -0.441, "change_of_the_gap_with_temperature_near_300_K_at_a_fixed_lattice_with_r²SCAN's_phonons_in_meV/K": -0.466, "zero-point_shift_of_the_gap_at_a_fixed_lattice_with_r²SCAN's_phonons_in_meV": -107, "shift_of_the_gap_at_300_K_at_a_fixed_lattice_with_r²SCAN's_phonons_in_meV": -206, "band_gap_at_300_K_with_r²SCAN's_phonons_in_eV": 1.65, "Fröhlich_coupling_α_of_the_more_strongly_coupled_carrier_with_r²SCAN's_phonons": 2.3}, "structure": {"cell": {"a": 5.591, "c": 13.294}, "sites": [["Rb", "4i", 0.2611, 0.2611, 0], ["Cu", "4e", 0, 0.5, 0.25], ["Ti", "2b", 0, 0, 0.25], ["S", "8o", 0.2387, 0.2387, 0.3454]], "relaxed_in": "r²SCAN", "starting_structure": "a measured one from the Crystallography Open Database"}, "notes_on_the_results": {"notes": ["The gap with temperature, by the non-adiabatic theory of Allen, Heine and Cardona in VASP, with r²SCAN's electrons and harmonic phonons in the ground state's own cell. Between the ground state's band edges this calculation has a gap of 1.85 eV.", "At a fixed lattice, zero-point motion moves the valence edge (at M) by +56 meV and the conduction edge (at Γ) by −51, and so the gap by −107. At 300 K these are +115, −91 and −206 meV.", "For comparison, the long-range field of polar phonons alone would bind a hole by 45 meV (α = 2.3, with ⟨√m⟩² = 1.1 electron masses), and an electron by 41 meV (α = 2.1, with ⟨√m⟩² = 0.98 electron masses). That is Fröhlich's αħω, with ε∞ = 5.0, ε₀ = 7.8 and a mean polar phonon of 20 meV. The Born charges and ε∞ are by perturbation theory in our DFT code, with r²SCAN.", "The phonons' mean energy is 23 meV. The atoms' root mean square displacements along one axis at 0 and 300 K are, in pm: S 5.4 and 10.6; Ti 4.2 and 8.7; Cu 5.2 and 12.2; Rb 5.3 and 13.7.", "The thermal expansion is by the quasi-harmonic approximation to first order, in the learned potential PET-OMAD, on a structure that the potential relaxed and DFT didn't. Put on the ground state's own cell, it changes the volume by +0.84% at 0 K and +2.78% at 300 K, by which temperature it has changed a by +0.73% and c by +1.29%. In r²SCAN that moves the gap by +7 and +12 meV, with a slope of +0.025 meV/K near 300 K. A second learned potential, PET-MAD, gives its own expansion, likewise of a structure that it relaxed, by which the gap in r²SCAN moves by +9 and +19 meV, with a slope of +0.050 meV/K. Such potentials' expansions are typically 10 to 20% off measurement, and they often err on which axis expands more.", "In all, the gap lies −100 meV from the static crystal's at 0 K, and −194 meV at 300 K. Near 300 K it changes by −0.441 meV/K: −0.466 by vibrations and +0.025 by expansion. With r²SCAN's static gap of 1.85 eV, that leaves 1.65 eV at 300 K.", "The phonons were calculated in one supercell, of 72 atoms and with one wave vector for its electrons, and interpolated to a mesh of 16×16×6, with a correction for longer polar waves. Halving that mesh moves the shifts at 0 and 300 K by 15 and 5 meV, and the slope by 0.08 meV/K. The sum's broadening, of 20 meV, makes the polar phonons' part of the slope a tenth or two too steep."], "on_the_method": {"caveats": ["A second learned potential, PET-MAD, gives its own expansion, likewise of a structure that it relaxed, by which the gap in r²SCAN moves by +9 and +19 meV, with a slope of +0.050 meV/K. Such potentials' expansions are typically 10 to 20% off measurement, and they often err on which axis expands more."]}}, "run_times": {"this_calculation": ["Our DFT code, r²SCAN single point, 8 runs (18 atoms): from 9 s (32 k-points) to 13 s (100 k-points) on 4 vCPUs (AMD EPYC), summing to 98 s.", "Our DFT code, r²SCAN DFPT permittivity and Born charges with their ground state (18 atoms, 32 k-points, further k-points of its own for the field's response): 22 s on 16 vCPUs (AMD EPYC).", "The learned potential PET-OMAD, relaxation, and quasi-harmonic phonons in supercells (18-atom unit cell): 1.7 min on 4 vCPUs (Intel Xeon).", "Our DFT code, r²SCAN single point with band energies, 4 runs (18 atoms, 32 k-points): from 11 s (bands at 17 k-points) to 12 s (bands at 7 k-points) on 4 vCPUs, summing to 46 s.", "Our DFT code, r²SCAN single point with band energies, 6 runs (18 atoms, 32 k-points, bands at 48 k-points): 7 to 13 s each on 16 vCPUs, summing to 56 s.", "The learned potential PET-MAD, relaxation, and quasi-harmonic phonons in supercells (18-atom unit cell): 2.3 min on 4 vCPUs (Intel Xeon)."]}}